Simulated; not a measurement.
{"formula": "Y2NiIrAl", "space_group": "Imm2", "property": "Bader charges", "method": {"name": "r²SCAN, with Bader's analysis of the density", "program": "our DFT code", "known_error": "In our tests on over 100 crystals, our DFT code's and VASP's mean charges of an element differed by 0.01 e in the median, and by about 0.3 e at most, in perchlorates, where our DFT code's match a calculation with all the electrons."}, "notes": ["A Bader charge is not an oxidation state: in a salt it's usually smaller, and in an alloy it also counts how the atoms share the space.", "Our own script averages the atoms' charges, and gives any maximum of the density on a bond between two like atoms of a non-metal or metalloid to those atoms.", "Electrons between the atoms, as in an electride, count as an atom's unless the density has a maximum there.", "The values leave out spin–orbit coupling."], "values": {"mean_charges_e": {"Y": 1.6, "Ni": -1.45, "Ir": -2.7, "Al": 0.94}, "mean_basin_volumes_Å3": {"Y": 15.7, "Ni": 21.3, "Ir": 31.0, "Al": 13.5}}, "structure": {"cell": {"a": 4.145, "b": 8.469, "c": 5.538}, "sites": [["Y", "4d", 0, 0.2996, 0], ["Ni", "2a", 0, 0, 0.2517], ["Ir", "2a", 0, 0, 0.7241], ["Al", "2b", 0, 0.5, 0.5003]], "relaxed_in": "r²SCAN", "starting_structure": "a calculated one from the Open Quantum Materials Database"}, "ground_state": {"method": "r²SCAN", "program": "our DFT code", "energy_above_hull_meV_per_atom": 3, "magnetic_order": "none"}, "run_times": {"this_property": ["Our DFT code, r²SCAN single point with Bader charges (5 atoms, 864 k-points): 32 s on 4 vCPUs (AMD EPYC)."]}}